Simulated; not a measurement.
{"formula": "LiWO3", "space_group": "C2/m", "property": "Bader charges", "method": {"name": "r²SCAN+U (U = 3 eV on W), with Bader's analysis of the density", "program": "our DFT code", "known_error": "In our tests on over 100 crystals, our DFT code's and VASP's mean charges of an element differed by 0.01 e in the median, and by about 0.3 e at most, in perchlorates, where our DFT code's match a calculation with all the electrons."}, "notes": ["A Bader charge is not an oxidation state: in a salt it's usually smaller, and in an alloy it also counts how the atoms share the space.", "Our own script averages the atoms' charges, and gives any maximum of the density on a bond between two like atoms of a non-metal or metalloid to those atoms.", "The values leave out spin–orbit coupling.", "The remaining notes are on the crystal's structure and ground state.", "A U works against bonds between atoms of Mo or W, and favours moments in their place. There are such bonds in this crystal, whose energy above the hull may therefore be much too high, unless the competing phases have them too.", "In our tests on oxides, the gap in r²SCAN with a U missed measured ones by 0.5 eV on average, and was about as often too wide as too narrow."], "values": {"mean_charges_e": {"Li": 0.9, "W": 2.77, "O": -1.22}, "mean_basin_volumes_Å3": {"Li": 3.1, "W": 9.5, "O": 14.7}}, "structure": {"cell": {"a": 5.123, "b": 8.638, "c": 5.471, "beta": 110.61}, "sites": [["Li", "4i", 0.1578, 0, 0.3623], ["W", "4g", 0, 0.3509, 0], ["O", "4i", 0.2558, 0, 0.7424], ["O", "8j", 0.233, 0.3238, 0.8016]], "relaxed_in": "r²SCAN+U (U = 3 eV on W)", "starting_structure": "a calculated one from the Alexandria database"}, "ground_state": {"method": "r²SCAN+U", "program": "our DFT code", "energy_above_hull_meV_per_atom": 58, "magnetic_order": "none"}, "run_times": {"this_property": ["Our DFT code, r²SCAN+U single point with Bader charges (10 atoms, 360 k-points): 29 s on 4 vCPUs (Intel Xeon)."]}}